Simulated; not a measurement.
{"formula": "Ru2CrGe", "space_group": "Fm-3m", "property": "dielectric response", "method": {"name": "PBEsol+U (U = 2.8 eV on Cr) perturbation theory, at 0 K", "program": "dft", "known_error": "In our tests of PBEsol on magnetic insulators, nearly all with a U, the electronic permittivity was typically 17% above the measured one (17 crystals, whose mean errors ran from 5 to 40%), and the static one typically 15% off, mostly too high, and at worst by about 43% (19, many measured at room temperature)."}, "notes": ["The remaining notes are on the crystal's structure and ground state.", "r²SCAN can choose the wrong magnetic order, or give one to a crystal that really has none."], "caution": "The crystal's structure or ground state is in some doubt; see the notes after the results.", "values": {"static_permittivity": null, "electronic_permittivity": null, "ionic_permittivity": null, "refractive_index": null, "principal_refractive_indices": null, "birefringence": null, "reflectance_below_the_gap": null, "electronic_polarisability_Å3_per_formula_unit": null, "static_permittivity_tensor": null, "electronic_permittivity_tensor": null, "born_charges_e": null, "infrared_active_frequencies_cm-1": null, "permittivity_that_each_adds": null, "other_optical_frequencies_cm-1": null, "highest_polar_longitudinal_frequency_cm-1": null}, "structure": {"cell": {"a": 5.964}, "sites": [["Ru", "8c", 0.25, 0.25, 0.25], ["Cr", "4a", 0, 0, 0], ["Ge", "4b", 0.5, 0.5, 0.5]], "relaxed_in": "r²SCAN", "starting_structure": "a calculated one from the Materials Project"}, "ground_state": {"method": "r²SCAN", "program": "dft", "energy_above_hull_meV_per_atom": 0, "magnetic_order": "antiferromagnetic"}, "notes_on_the_results": {"notes": ["No permittivity is given. In r²SCAN the gap is under 0.3 eV, so the crystal was relaxed again in PBEsol+U, with a U of 2.8 eV on Cr. These results are for that crystal, and the structure that is given is the one from which it began. The new cell is the same size. In PBEsol+U the crystal has no gap, so it screens a steady field completely.", "The remaining notes are on the crystal's structure and ground state.", "Calculated moments can open a gap as narrow as this crystal's in one that is really a metal, as r²SCAN's do in TaSe₂, though a real gap may also be wider."]}, "run_times": {"this_property": ["r²SCAN+U single point, 10 runs (16 atoms, spin-polarised): from 9 s (32 k-points, light settings) to 48 s (75 k-points) on 4 vCPUs (AMD EPYC), summing to 3.5 min.", "r²SCAN+U single point (16 atoms, 432 k-points, spin-polarised): 20 s on 16 vCPUs (AMD EPYC).", "r²SCAN+U search for the lowest filling of the orbitals, 2 runs (16 atoms, 16 k-points, spin-polarised, light settings): 8 to 24 s each on 4 vCPUs (AMD EPYC).", "r²SCAN+U relaxation (16 atoms, 200 k-points, spin-polarised, 5 steps): 25 s on 16 vCPUs (AMD EPYC).", "PBEsol+U single point, 11 runs (16 atoms, spin-polarised): from 6 s (32 k-points, light settings) to 46 s (75 k-points) on 4 vCPUs (AMD EPYC), summing to 3.4 min.", "PBEsol+U search for the lowest filling of the orbitals, 2 runs (16 atoms, 16 k-points, spin-polarised, light settings): 5 to 21 s each on 4 vCPUs (AMD EPYC).", "PBEsol+U relaxation (16 atoms, 200 k-points, spin-polarised, 4 steps): 17 s on 16 vCPUs (AMD EPYC).", "PBEsol+U single point with band energies, 4 runs (16 atoms, 432 k-points, spin-polarised): from 18 s (bands at 10 k-points) to 47 s (bands at 302 k-points) on 16 vCPUs (AMD EPYC), summing to 2.0 min.", "Together these used 80 vCPU-minutes."]}}